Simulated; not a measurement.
{"formula": "La2Pd3Ge4Si", "space_group": "P-4m2", "property": "plasma frequency and Fermi velocity", "method": {"name": "r²SCAN", "program": "The DFT code and BoltzTraP2 26.3.1", "known_error": "In our tests on 28 metals, its plasma frequencies missed the measured ones by 13% in the median and were mostly too high, most of all in the magnets Fe and FeSn, at 1.7 and 2.6 times the measured."}, "notes": ["BoltzTraP2 interpolated the bands from 660 irreducible k-points. The sums over the Fermi surface are at 300 K, without spin–orbit coupling. The plasma frequency is Drude's, unscreened. All electrons are taken to have one mean free path λ, which isn't calculated. Correlations that make electrons heavier are left out."], "values": {"plasma_frequency_eV": 3.92, "rms_fermi_velocity_1e5_m_per_s": 5.43, "resistivity_times_mean_free_path_1e-16_ohm_m2": 18.7, "lowest_plasma_frequency_eV": 2.52, "highest_plasma_frequency_eV": 4.45, "resistivity_times_mean_free_path_along_best_axis_1e-16_ohm_m2": 15.1, "resistivity_times_mean_free_path_along_worst_axis_1e-16_ohm_m2": 35.9}, "structure": {"cell": {"a": 4.389, "c": 10.132}, "sites": [["La", "2g", 0, 0.5, 0.2523], ["Pd", "1a", 0, 0, 0], ["Pd", "2g", 0, 0.5, 0.624], ["Ge", "1c", 0.5, 0.5, 0.5], ["Ge", "1d", 0, 0, 0.5], ["Ge", "2g", 0, 0.5, 0.8676], ["Si", "1b", 0.5, 0.5, 0]], "relaxed_in": "r²SCAN", "starting_structure": "a calculated one from the Alexandria database"}, "ground_state": {"method": "r²SCAN", "program": "dft", "energy_above_hull_meV_per_atom": 73, "magnetic_order": "none"}, "notes_on_the_results": {"notes": ["The plasma frequency is 4.45 eV in the ab plane and 2.52 along c, with a root mean square of 3.92. On their own k-mesh, these sums have 0.39 states per eV and atom at the Fermi level.", "The resistivity times λ is 15.1 × 10⁻¹⁶ Ω m² in the ab plane and 35.9 along c, with a harmonic mean of 18.7."]}, "run_times": {"this_property": ["r²SCAN single point with band energies (10 atoms, 256 k-points, bands at 50 k-points): 28 s on 4 vCPUs (AMD EPYC).", "r²SCAN single point with band energies, 6 runs (10 atoms, 256 k-points): from 14 s (bands at 115 k-points) to 36 s (bands at 660 k-points) on 16 vCPUs (AMD EPYC), summing to 2.8 min.", "BoltzTraP2, band interpolation and Boltzmann transport, 4 runs (10 atoms): from 4 s (4 bands, 50 irreducible k-points) to 6 s (5 bands, 660 irreducible k-points) on 4 vCPUs (AMD EPYC), summing to 20 s.", "Together these used 48 vCPU-minutes."]}}